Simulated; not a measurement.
{"formula": "BaZn2", "space_group": "Imma", "property": "orbital make-up of the electronic states", "method": {"name": "r²SCAN, with Löwdin's projections of the states", "program": "our DFT code", "known_error": "In our tests on 61 crystals, our DFT code and VASP agreed within 0.05 eV on a centre and 1 point on a share nine times in ten, but another choice of orbitals often changes a share by 10 to 60% of itself, and typically moves a centre by 0.1 eV, or by 0.3 for an early metal's d and 0.7 for a metal's p."}, "notes": ["Our DFT code projects the states on free atoms' orbitals, made orthogonal by Löwdin's method, and our own script averages over energy, so counts and shares are approximate.", "A shell's centre is the mean energy of the middle 80% of its filled states, over all its element's atoms, and its marks are the means around their 10% and 90% points. Its count includes its share of the bonds, so a formally empty shell has one too.", "In our tests against measurement (in arXiv:1505.05245 and arXiv:2007.11150), r²SCAN put the d states of Zn and Cd 1.6 to 3.2 eV too high.", "Energies are from the Fermi level, and states are counted down to −17 eV. A shell may have gaps between its marks, so its centre is a mean and needn't be a level. Weight in a distant band can pull a mark far out, and the centre too.", "Densities of states are of both spins, and are converged to about 5%, except beside narrow peaks and in dips. Those at the Fermi level are averaged over about 0.1 eV, so beside a steep edge they take in its tail.", "The empty d shell of Ba is projected on for the shares, and not for the counts.", "The d shell of Ba is wide enough to take in part of the neighbours' states, so its weight at the Fermi level can be too high.", "These states are calculated without spin–orbit coupling, which would split Ba 5p."], "caution": "Some of these results are doubtful; see the notes after them.", "values": {"filled_shells": {"Ba 5p": {"electrons_per_atom": 6.0, "centre_eV": -14.0, "lower_mark_eV": -14.3, "upper_mark_eV": -13.7}, "Zn 3d": {"electrons_per_atom": 10.0, "centre_eV": -7.28, "lower_mark_eV": -7.5, "upper_mark_eV": -7.0}}, "states_at_the_fermi_level_per_eV_per_atom": 0.54, "mean_states_per_eV_per_atom_in_ranges_from_the_fermi_level": {"−1.5 to 0 eV": 0.5, "−0.3 to 0 eV": 0.51, "0 to 0.3 eV": 0.69, "0 to 1.5 eV": 0.45}, "shares_at_the_fermi_level_percent": {"Ba 5d": 55, "Zn 3d": 1, "the rest": 45}, "states_at_the_fermi_level_per_eV_per_atom_of_its_element": {"Ba 5d": 0.89, "Zn 3d": 0.005}}, "structure": {"cell": {"a": 5.051, "b": 8.12, "c": 7.537}, "sites": [["Ba", "4e", 0, 0.25, 0.0643], ["Zn", "8h", 0, 0.0834, 0.6543]], "relaxed_in": "r²SCAN", "starting_structure": "a calculated one from the Alexandria database"}, "ground_state": {"method": "r²SCAN", "program": "our DFT code", "energy_above_hull_meV_per_atom": 26, "magnetic_order": "none"}, "notes_on_the_results": {"notes": ["Within 1.5 eV of the Fermi level the density of states, per eV and atom and averaged over about 0.1 eV, is highest (0.79) at +0.35 eV. It stays above half of that from −0.97 to +0.83 eV. Within 1.5 eV of the Fermi level it is lowest (0.16) at +1.25 eV.", "The rest of the states lies in shells that aren't named, such as most elements' outer s, or in no orbital, as between the atoms. At the Fermi level it is so large that the named shells are a poor description. Most metals' empty p shells aren't projected on, so their neighbours' counts and shares take in part of that weight."]}, "run_times": {"this_property": ["Our DFT code, r²SCAN single point with density of states, 2 runs (6 atoms, 8×8×8 k-mesh, 15×15×15 k-mesh for the density of states): 30 to 40 s each on 16 vCPUs (Intel Xeon).", "Of these, the runs added for the analysis of the shells (methods run: r²SCAN) used 8.0 vCPU-minutes.", "Of these, the runs added for the analysis of the Fermi level (methods run: r²SCAN) used 11 vCPU-minutes.", "A calculation may also rest on runs that weren't added for it."]}}